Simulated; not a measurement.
{"material": "amorphous Sn₇₁Zr₂₉ oxide", "family": "amorphous oxide semiconductors", "design": {"base": "Sn", "second": "Zr", "second_percent": 29, "third": null, "third_percent": 0, "fourth": null, "fourth_percent": 0}, "nominal_atomic_percent": {"O": 66.67, "Sn": 23.67, "Zr": 9.67}, "method": "One cell of this glass, which learned potentials quenched from the melt and DFT then relaxed. One cell's values scatter about the glass's. Springs kept the hot anions from pairing. So fast a quench leaves more disorder than a real glass has, and the composition may really crystallise or unmix. VASP then calculated the cells in r²SCAN+rVV10 at one k-point, without spin. A cell counts as relaxed if no force is over 0.15 eV/Å. A learned potential proposes how the ions follow a strain or a field, and directions in which it slides are pinned. That can leave one cell's modulus a fifth too high. The moduli are Voigt's averages, an upper bound. Neighbours are counted within 1.32 times the cation's usual distance to its three nearest anions, and their means are over the cations. The mean bond length averages each kind of bond's median. The formation energy is from the elements' crystals and molecules, whose runs had their own cutoff and k-meshes, with no correction. The electrons' responses are plain r²SCAN's. ε∞ is from our DFT code, by perturbation theory on a 3×3×3 mesh, with the cells as VASP had relaxed them. The ions' part of κ is VASP's, with Born charges from a finite field at one k-point. The spectrum is VASP's, of independent electrons on a 3×3×3 mesh, with the empty bands raised by HSE06's shift. Tauc's line is fitted where α is 30,000 to 200,000 per cm, and no gap is given where it ends well below the cells' lowest transitions. The index is at 633 nm, from our DFT code's ε∞, with that spectrum's dispersion.", "check_against_measurements": {"summary": "Against measurements on dense films and bulk glasses of oxides and oxynitrides, this method's mean error, and its root-mean-square error in a change, were: density 1% low and 5% (45 cases); Young's modulus 18% low and 21% (29 cases); index 1% high and 3% (34 cases); dielectric constant κ 3% low and 37% (76 cases); Tauc gap 13% low and 23% (31 cases, and 1 with no value). Over amorphous materials of all sorts, they were 1% high and 2% for 50 bond lengths, and 1% high and 13% for 53 coordination numbers. No formation energy or thermal conductivity was compared. Those cases had ε∞ from VASP's finite field at one k-point, so the index and κ with our DFT code's ε∞ haven't been compared with measurements.", "properties": {"density": {"bar": "met", "least_change_taken_as_resolved": "12%"}, "Young's modulus": {"bar": "missed, with an error in a change of 21% (23% among films), against a bar of 11% and 64% for predicting no change", "least_change_taken_as_resolved": "26%"}, "refractive index": {"bar": "missed, with an error in a change of 4.1% among films, against a bar of 3.5% and 19% for predicting no change", "least_change_taken_as_resolved": "7%"}, "dielectric constant κ": {"bar": "missed, with an error in a change of 37% (45% among films), against a bar of 15% and 90% for predicting no change", "least_change_taken_as_resolved": "57%"}, "mean bond length": {"bar": "missed, with an error in a change of 2.7% among films, against a bar of 2% and 22% for predicting no change", "least_change_taken_as_resolved": "4%"}, "mean coordination number": {"bar": "missed, with an error in a change of 13% (15% among films), against a bar of 10% and 69% for predicting no change", "least_change_taken_as_resolved": "17%"}}}, "atoms_in_the_cell": {"O": 68, "Sn": 24, "Zr": 10}, "density_g_per_cm3": 5.983, "youngs_modulus_gpa": 98.626, "mean_coordination": 5.735, "mean_bond_length_angstrom": 2.077, "formation_energy_ev_per_atom": -2.253, "static_dielectric_constant": 15.51, "refractive_index": 2.088, "bulk_modulus_gpa": 95.114, "shear_modulus_gpa": 37.156, "electronic_dielectric_constant": 4.199, "hse06_gap_between_levels_at_gamma_ev": 3.356, "failures": [], "structure_from_the_learned_potential": {"cubic_cell_side_angstrom": 11.093, "positions_angstrom": {"O": [[8.516, 6.205, 3.167], [1.015, 0.283, 9.965], [5.911, 4.461, 2.69], [5.384, 10.813, 5.098], [4.176, 6.616, 1.399], [0.531, 6.197, 8.461], [0.438, 2.448, 2.163], [6.864, 10.744, 3.205], [3.191, 8.508, 4.582], [2.118, 8.394, 1.445], [3.68, 11.072, 7.938], [5.901, 8.257, 10.572], [0.016, 9.308, 5.904], [9.484, 0.725, 0.375], [5.14, 3.82, 11.078], [10.561, 4.55, 3.237], [2.882, 4.069, 4.231], [7.098, 4.827, 5.513], [4.685, 6.215, 4.272], [8.722, 8.36, 9.643], [0.498, 0.721, 7.466], [1.707, 2.788, 10.478], [2.86, 6.764, 10.063], [10.128, 3.657, 0.109], [9.527, 6.769, 6.603], [5.022, 8.642, 7.49], [2.772, 4.411, 1.313], [3.587, 9.467, 10.589], [10.58, 3.049, 8.472], [1.428, 0.375, 1.32], [0.738, 6.947, 4.884], [2.494, 1.989, 6.684], [8.215, 9.705, 1.127], [9.483, 3.164, 5.715], [11.023, 9.036, 10.983], [7.698, 5.041, 0.293], [2.787, 3.869, 8.321], [0.248, 6.134, 0.396], [4.357, 10.032, 2.083], [5.012, 2.697, 6.092], [10.947, 8.765, 8.382], [0.484, 1.997, 4.585], [7.725, 2.481, 10.425], [1.999, 6.259, 2.864], [9.104, 0.16, 8.911], [1.18, 4.337, 6.15], [3.583, 1.858, 2.086], [10.644, 8.58, 2.898], [3.814, 1.363, 10.019], [6.48, 7.528, 5.449], [6.37, 10.857, 9.707], [8.5, 3.274, 2.176], [6.326, 1.509, 1.587], [9.528, 0.324, 5.698], [9.226, 5.85, 9.528], [9.026, 7.117, 0.79], [6.834, 0.963, 6.926], [6.538, 7.703, 2.399], [9.639, 0.625, 3.064], [8.558, 9.246, 4.228], [7.602, 1.796, 4.479], [2.35, 7.502, 7.104], [4.0, 5.644, 6.845], [3.376, 0.924, 4.326], [1.226, 10.401, 3.744], [7.67, 3.141, 8.011], [6.918, 6.646, 8.444], [8.177, 9.531, 6.904]], "Sn": [[0.295, 7.49, 6.789], [3.988, 5.081, 2.801], [6.689, 6.025, 3.997], [7.19, 2.97, 6.055], [10.149, 10.376, 7.366], [7.309, 1.259, 8.861], [8.582, 8.154, 2.498], [3.316, 3.835, 6.294], [1.767, 1.233, 3.15], [6.754, 3.423, 1.022], [3.529, 2.773, 0.294], [4.859, 9.742, 9.091], [10.605, 7.28, 9.893], [2.203, 6.353, 0.768], [4.994, 8.4, 1.242], [7.796, 7.562, 6.94], [1.044, 5.077, 4.273], [10.386, 10.168, 4.224], [2.54, 5.88, 8.371], [1.58, 8.305, 3.452], [1.764, 9.94, 0.137], [4.146, 0.804, 6.195], [8.053, 0.516, 1.846], [9.303, 10.038, 10.531]], "Zr": [[7.426, 6.86, 10.313], [0.169, 1.881, 0.307], [0.103, 2.507, 6.581], [7.461, 10.812, 5.242], [2.239, 1.513, 8.82], [9.099, 3.873, 9.434], [9.555, 5.171, 1.443], [9.691, 2.615, 3.769], [4.23, 7.56, 5.95], [4.99, 0.476, 3.035]]}}, "structure_relaxed_by_dft": {"cubic_cell_side_angstrom": 11.041, "positions_angstrom": {"O": [[8.544, 6.176, 3.127], [0.997, 0.295, 9.889], [5.921, 4.436, 2.738], [5.251, 10.505, 5.065], [4.19, 6.612, 1.398], [0.528, 6.191, 8.423], [0.494, 2.423, 2.127], [6.852, 10.591, 3.195], [3.169, 8.49, 4.551], [2.063, 8.366, 1.419], [3.604, 10.929, 7.938], [5.868, 8.196, 10.559], [0.014, 9.305, 5.881], [9.387, 0.718, 0.353], [5.102, 3.88, 0.042], [10.643, 4.605, 3.081], [2.91, 4.067, 4.222], [7.105, 4.964, 5.522], [4.691, 6.244, 4.251], [8.616, 8.286, 9.516], [0.483, 0.748, 7.399], [1.704, 2.761, 10.412], [2.863, 6.74, 10.011], [10.045, 3.578, 0.055], [9.482, 6.721, 6.636], [5.117, 8.531, 7.536], [2.753, 4.406, 1.325], [3.568, 9.441, 10.566], [10.543, 3.072, 8.367], [1.435, 0.358, 1.309], [0.696, 6.95, 4.853], [2.581, 1.949, 6.674], [8.143, 9.641, 1.125], [9.391, 3.134, 5.455], [10.883, 9.039, 10.912], [7.627, 5.05, 0.37], [2.772, 3.87, 8.283], [0.265, 6.129, 0.385], [4.319, 10.021, 2.121], [5.067, 2.753, 6.137], [10.911, 8.756, 8.355], [0.578, 1.986, 4.545], [7.578, 2.532, 10.288], [2.037, 6.28, 2.871], [8.988, 0.202, 8.839], [1.146, 4.306, 6.1], [3.601, 1.854, 2.075], [10.618, 8.622, 2.859], [3.905, 1.446, 9.896], [6.483, 7.597, 5.414], [6.418, 10.72, 9.853], [8.467, 3.232, 2.167], [6.317, 1.505, 1.611], [9.384, 0.356, 5.72], [9.211, 5.767, 9.596], [8.99, 7.135, 0.744], [6.317, 0.561, 7.101], [6.542, 7.675, 2.415], [9.592, 0.662, 3.054], [8.557, 9.177, 4.245], [7.113, 1.586, 4.585], [2.347, 7.516, 7.066], [3.968, 5.647, 6.776], [3.475, 1.022, 4.382], [1.24, 10.401, 3.77], [7.72, 2.89, 7.785], [6.891, 6.418, 8.421], [8.158, 9.435, 6.925]], "Sn": [[0.291, 7.486, 6.759], [4.007, 5.076, 2.793], [6.692, 6.097, 3.944], [7.183, 3.073, 5.865], [10.089, 10.353, 7.347], [7.13, 1.204, 8.818], [8.599, 8.13, 2.494], [3.331, 3.802, 6.273], [1.874, 1.215, 3.14], [6.715, 3.409, 1.039], [3.517, 2.778, 0.286], [4.865, 9.699, 9.085], [10.529, 7.272, 9.839], [2.219, 6.343, 0.773], [4.992, 8.409, 1.288], [7.726, 7.477, 6.976], [1.098, 5.108, 4.255], [10.325, 10.194, 4.235], [2.532, 5.878, 8.311], [1.564, 8.322, 3.432], [1.714, 9.879, 0.096], [4.32, 0.776, 6.271], [8.013, 0.486, 1.864], [9.11, 9.984, 10.431]], "Zr": [[7.339, 6.789, 10.283], [0.172, 1.816, 0.262], [0.036, 2.485, 6.487], [7.3, 10.591, 5.292], [2.268, 1.511, 8.737], [9.033, 3.81, 9.324], [9.553, 5.196, 1.327], [9.872, 2.692, 3.53], [4.236, 7.587, 5.915], [5.032, 0.5, 3.102]]}}, "run_times": ["r²SCAN response to a field in our DFT code, 4 runs (99 to 102 atoms): 29 to 43 s each on one H100."]}